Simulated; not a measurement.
{"formula": "K2IF5", "space_group": "P-1", "property": "band gap", "method": {"name": "HSE06, without phonons or spin–orbit coupling, but for the values that name the coupling", "program": "dft"}, "notes": ["HSE06's band edges were sought on its k-mesh, at points where the ground state's bands lie at or near their edges, and where its own levels pointed to a narrower gap. So a place that symmetry doesn't fix is usually taken from those bands, and is only rough.", "The change that spin–orbit coupling makes to the gap is from HSE06 made self-consistent with it.", "Coordinates of k are in the reciprocal axes of the conventional cell."], "structure": {"cell": {"a": 3.848, "b": 6.591, "c": 6.614, "alpha": 108.03, "beta": 92.15, "gamma": 100.76}, "sites": [["K", "2i", 0.4502, 0.3275, 0.6448], ["I", "1a", 0, 0, 0], ["F", "1g", 0, 0.5, 0.5], ["F", "2i", 0.1978, 0.9795, 0.2836], ["F", "2i", 0.3206, 0.2945, 0.0399]], "relaxed_in": "r²SCAN", "starting_structure": "a calculated one from the Alexandria database"}, "values": {"band_gap_eV": 4.52, "gap_type": "indirect", "valence_top_at": "Γ", "conduction_bottom_at": "near k = (0.34, 0.14, 0.3)", "least_direct_gap_eV": 4.67, "least_direct_gap_at": "zone-boundary point k = (0, 0.5, −0.5)", "band_gap_with_spin_orbit_eV": 4.51, "least_direct_gap_with_spin_orbit_eV": 4.63}, "ground_state": {"method": "r²SCAN", "program": "dft", "energy_above_hull_meV_per_atom": 37, "band_gap_eV": 3.46, "band_gap_with_spin_orbit_eV": 3.44, "magnetic_order": "none"}, "notes_on_the_results": {"notes": ["The remaining notes are on the crystal's structure and ground state.", "The crystal's relaxation began in space group P1 with 8 atoms in the primitive cell, and ended within 0.03 Å of the higher symmetry of space group P-1."], "on_the_method": {"known_error": "In our tests on ten ionic halides to which it gave 4 to 6 eV, HSE06 was 1.1 to 2.6 eV narrower than the measured band gap."}}, "run_times": {"this_property": ["HSE06 single point with band energies, 2 runs (8 atoms): 8 s (45 k-points, bands at 10 k-points) and 10 s (40 k-points, bands at 1 k-point) on 16 vCPUs.", "HSE06+SOC single point with band energies (8 atoms, 40 k-points, bands at 1 k-point): 2.0 min on 16 vCPUs (Intel Xeon).", "Together these used 38 vCPU-minutes."]}}